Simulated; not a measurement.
{"formula": "CaSc4Al5", "space_group": "P4/mmm", "property": "electric field gradients and quadrupole couplings", "method": {"name": "r²SCAN", "program": "dft", "known_error": "In our tests on 74 crystals, 83 quadrupole couplings of various elements lay typically 10% from the measured ones, and within 25% four times in five, though small ones can be far off."}, "notes": ["The gradients are for atoms at rest. Vzz is the tensor's principal value of largest size. A coupling is the size of eQVzz/h, for the isotope's tabulated quadrupole moment Q (Stone, IAEA, INDC(NDS)-0833, 2021). A site's number counts its element's sites in the structure's order."], "caution": "Some of these results are doubtful; see the notes after them.", "structure": {"cell": {"a": 3.411, "c": 17.405}, "sites": [["Ca", "1a", 0, 0, 0], ["Sc", "2g", 0, 0, 0.2137], ["Sc", "2g", 0, 0, 0.4049], ["Al", "1d", 0.5, 0.5, 0.5], ["Al", "2h", 0.5, 0.5, 0.1199], ["Al", "2h", 0.5, 0.5, 0.3094]], "relaxed_in": "r²SCAN", "starting_structure": "a calculated one from the Alexandria database"}, "values": {"sites": {"Ca": {"Vzz_1e21_V_per_m2": -0.88, "asymmetry": 0.0, "isotope": "43Ca", "quadrupole_coupling_size_MHz": 0.872, "highest_NQR_line_MHz": 0.187}, "Sc1": {"Vzz_1e21_V_per_m2": 0.86, "asymmetry": 0.0, "isotope": "45Sc", "quadrupole_coupling_size_MHz": 4.59, "highest_NQR_line_MHz": 0.983}, "Sc2": {"Vzz_1e21_V_per_m2": -0.11, "asymmetry": 0.0, "isotope": "45Sc", "quadrupole_coupling_size_MHz": 0.57, "highest_NQR_line_MHz": 0.122}, "Al1": {"Vzz_1e21_V_per_m2": 0.0}, "Al2": {"Vzz_1e21_V_per_m2": -0.21, "asymmetry": 0.0, "Vzz_axis": "along c", "isotope": "27Al", "quadrupole_coupling_size_MHz": 0.729, "highest_NQR_line_MHz": 0.219}, "Al3": {"Vzz_1e21_V_per_m2": 0.09, "asymmetry": 0.0, "Vzz_axis": "along c", "isotope": "27Al", "quadrupole_coupling_size_MHz": 0.334, "highest_NQR_line_MHz": 0.1}}}, "ground_state": {"method": "r²SCAN", "program": "dft", "energy_above_hull_meV_per_atom": 36, "magnetic_order": "none"}, "notes_on_the_results": {"notes": ["By Löwdin's projections, Al2's p orbital along the axis of Vzz holds 0.84 electrons, and the two across it 0.80 each on average; Al3's p orbital along the axis of Vzz holds 0.82 electrons, and the two across it 0.84 each on average. These counts move charge from anions to cations, so they compare only between sites with like neighbours, and to about 0.03 electron. In our tests an imbalance of under 0.2 electron followed the gradient poorly.", "At Al1, Vzz is under 0.005 in size, and is counted as zero.", "At Ca, Sc1 and Sc2, a coarser mesh of k-points may change the gradient by up to a quarter, or by 0.04 × 10²¹ V/m² where it is small."]}, "run_times": {"this_property": ["r²SCAN single point with electric field gradients, 2 runs (10 atoms): 5 s (1,014 k-points) and 9 s (1,944 k-points) on 16 vCPUs (AMD EPYC).", "r²SCAN single point (10 atoms, 400 k-points): 20 s on 4 vCPUs (AMD EPYC).", "Together these used 5.1 vCPU-minutes."]}}